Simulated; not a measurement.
{"defect": "C in place of Si", "place": "6.4 Å into the amorphous Si₃N₄ from interface 1, Si₃N₄ under SiO₂", "stack": "SiO₂ on Si₃N₄", "series": ["C on the Si site of amorphous Si₃N₄ in a stack of SiO₂ on Si₃N₄, by its depth at interface 1, Si₃N₄ under SiO₂"], "model": "The clean cell has 264 atoms and is 11.3 × 11.3 Å in the plane. It repeats 14 Å of amorphous Si₃N₄ and 12 Å of amorphous SiO₂, with no vacuum. The two glasses are one small, fully bonded network, of about 2.8 g/cm³ in the nitride and 2.3 in the oxide. 7% of the nitride's atoms are H, which its band edges and permittivity leave out. The cell is one of 48 networks that were annealed by switching bonds under a model of springs, with 11 H atoms on chosen sorts of site. The learned potential PET-MAD relaxed the lowest, and r²SCAN chose among eight for a low energy, a clean gap and a usual density. The cell was aged until 47 anneals and pushes with PET-MAD proposed nothing that r²SCAN put 0.01 eV lower. r²SCAN then relaxed its atoms and its period. A real interface has many local structures, and this is only one.", "method": "Plane-wave PAW DFT in our DFT code, with waves that fade out about a cutoff of 510 eV and end at 561, the one k-point (¼, ¼, ¼) and 0.01 eV of Gaussian smearing. The meta-GGA r²SCAN and the screened hybrid HSE06 each relaxed all the atoms, at a fixed lattice. The learned potential PET-MAD, which knows no charge, relaxed 48 starts near this site and proposed 14 forms. Rough neutral single points, and then the relaxed states' orbitals, suggested which charges could be stable with the Fermi level between about -0.3 and 4.7 eV on HSE06's scale below. No charge past ±4 was tried, nor past ±2 in a cell that differs from the clean one only by an O atom or an added H. r²SCAN relaxed the likeliest forms, and some that were built by rule, with the charge +4, +3, +2, +1, 0, −1, −2 or −3. In each charge that it held, it also relaxed any new form among the lowest two that another learned potential found from those forms and 32 or more distortions. That search had two rounds, whose starts and forms are counted together, repeats included. The second had more and other distortions, and handed up to twice as many forms to r²SCAN. HSE06 relaxed the lowest of them and further starts, with the charge +2, +1, 0, −1, −2 or −3. Each charge's lowest state was then solved again, in every functional, with a free spin and a search for lower electronic states. A charge counts only if it stays at the defect. Its periodic images are removed by this study's own solution of Komsa and Pasquarello's model, with a Gaussian charge and a fitted dipole between layers of calculated permittivity, lined up at the far atoms. As a check, HSE06 relaxed each state again in a cell of twice the area, without that search. A layer's band edges are calculated apart, in the same functional on a k-mesh, and lined up by the potential at its inner atoms. They are the bulk material's, and lack a thin layer's confinement, though a monolayer's are those of the lone sheet. A crystal's have r²SCAN's shift from spin–orbit coupling, which nothing else has, and a glass's lie in the tails of its bands. No energy has vibrations or temperature.", "known_errors": "Against 10 measured levels of dangling bonds at Si and SiC under SiO₂, HSE06 was 0.58 eV off on average (28% of the gap). That failed our check, as it did no better between like cases than predicting no change. On Si its +1/0 levels were on average 0.31 eV too low (28%), and its 0/−1 levels 0.13 eV too high (12%). On SiC those of a C adatom over a second-layer C, which may not be the measured centre, were 2.01 eV too high (62%). Against 46 measured levels of main-group defects in bulk crystals, placed in the middle of such stacks' channels, HSE06 gave a value for 43, and was 0.13 eV off on average (7% of the gap). That missed our marks, but beat predicting no change between like cases. Against 24 measured levels of transition metals placed likewise, HSE06 was 0.18 eV off on average (13% of the gap). That passed our check. Against 9 measured levels in insulators, which are less surely assigned, HSE06 gave a value for 7, and was 0.54 eV off on average (8% of the insulator's calculated gap), mostly too low. That missed our marks, but beat predicting no change between like cases. Against 36 measured valence offsets at insulators, HSE06 was 0.73 eV off on average (36% of their size), mostly too low. That missed our marks, but beat predicting no change between like cases. HSE06's isotropic hyperfine couplings were a median of 22% from 9 measured ones. That missed our marks, but beat predicting no change between like cases. This stack's HSE06 barrier for holes from amorphous Si₃N₄ into amorphous SiO₂, as a mean over its interfaces, is 0.28 eV (11%) under one laboratory's measurement. At the nitride's K centre (a dangling bond on Si with three N behind it), HSE06 had the neutral's spin on that Si, as measured, at 6 of 6 sites, and the measured negative U at 2 of 6 sites (with no value at 1). The mean of its two levels was 1.22 eV too low (27% of the gap). This is no independent check. A 4×4 k-mesh moved r²SCAN's formation energies of seven defects by up to 0.03 eV (about 1%) in a stack on Si that is 12 Å wide, and a Si vacancy's by 0.18 eV (about 5%) in one of 11 Å. The search for forms had one round unless the method says two, and it can miss a lower one, above all in a glass. After one round, a harder search put some charge over 0.1 eV lower in r²SCAN in 18 of 70 random defects, by 0.55 eV on average (19% of those formation energies) and up to 1.3. After two, a third round did so in 8 of 50 others, by 0.47 eV on average (23% of those formation energies) and up to 1.0. A state with fewer than two unpaired electrons had our DFT code's light search for lower electronic states, and its standard one lowered none of 180 such states. In 139 defects, VASP's r²SCAN levels on the same structures differed by 0.02 eV on average (0.8% of the first layer's HSE06 gap).", "notes": ["In HSE06 these atoms have left their sites in the clean stack, by up to 1.7 Å: in charge +2, N63. The energies and levels of such a charge include that rearrangement.", "In charge −1 the atoms ended in different forms in HSE06 and r²SCAN, so part of their difference is one of structure.", "In HSE06's charge +2 the defect's rebonding has left Si188 short of a bond, about 4 Å away and 2.0 Å into the amorphous Si₃N₄ from interface 1, Si₃N₄ under SiO₂. A carrier on such an atom counts as staying at the defect, but the place given and the model of the images don't follow it there. ", "In HSE06's charge +2 the stack's own anions have bonded to each other (N53–N80), which takes two holes. A level that makes such a bond may be the stack's own, and the search reaches it beside only some defects.", "A cell of twice the area moves HSE06's energy of charge +2 by +0.31 eV, so the values aren't converged to better than that.", "A level within about 1 eV of an edge of amorphous Si₃N₄ may be that of a carrier which the glass traps by itself, beside the defect."], "conventions": "Edges, levels and orbitals count from each functional's own valence edge of amorphous Si₃N₄, where that layer comes nearest to the defect. A formation energy has the Fermi level there, and exchanges atoms with graphite and Si. A solid element has its r²SCAN structure, a dense k-mesh, and no spin unless it's Cr, Mn, Fe, Co or Ni. Atoms keep their numbers in the clean stack. The near atoms' places count from the defect's centre, with z across the layers. Each is at its periodic image nearest that, so a bond may cross the cell's edge. An IAO charge is an atom's charge in our DFT code's intrinsic atomic orbitals. A distortion includes any shift of whole layers against each other, which so small a cell can exaggerate.", "the_site_in_the_clean_stack_in_HSE06": {"atoms": [{"atom": "Si115", "bonds_angstrom": ["N 1.721", "N 1.721", "N 1.722", "N 1.772"], "bond_angles_degrees": [88.3, 93.9, 102.5, 114.4, 121.0, 129.6], "iao_charge": 1.48}]}, "band_edges_eV": {"HSE06": {"amorphous Si₃N₄": {"valence": 0.0, "conduction": 4.44}, "amorphous SiO₂": {"valence": -2.41, "conduction": 5.06}}, "TASK": {"amorphous Si₃N₄": {"valence": 0.0, "conduction": 4.51}, "amorphous SiO₂": {"valence": -2.34, "conduction": 6.15}}, "r²SCAN": {"amorphous Si₃N₄": {"valence": 0.0, "conduction": 3.55}, "amorphous SiO₂": {"valence": -2.18, "conduction": 4.18}}}, "lowest held charges as the Fermi level rises through the gap of amorphous Si₃N₄": {"HSE06": ["+2", "+1", "0", "−2"], "TASK": ["+1", "0", "−2"], "r²SCAN": ["+1", "0", "−2"]}, "charge_transition_levels": [{"charges": "+2/+1", "eV": {"HSE06": 0.67, "TASK": -0.4, "r²SCAN": -0.2}, "against amorphous Si₃N₄": {"in the gap": ["HSE06", "HISS"], "under the valence edge": ["TASK", "r²SCAN"]}, "in_HSE06": {"both_charges_can_be_the_lowest": true, "mass_weighted_distortion_angstrom_root_u": 15.3, "note": "The two charges differ in their bonds, so the distortion and any relaxation energy include that rebonding, which may have a barrier.", "from the edges of amorphous Si₃N₄, eV": {"over_valence": 0.67, "under_conduction": 3.78}, "from the edges of amorphous SiO₂, eV": {"over_valence": 3.08, "under_conduction": 4.39}, "at the fixed atoms of charge +2": {"vertical_level_eV": 3.73, "relaxation_energy_eV": 3.06}, "eV in a cell of twice the area": 0.37}}, {"charges": "+1/0", "eV": {"HSE06": 0.71, "TASK": 0.39, "r²SCAN": 0.26}, "against amorphous Si₃N₄": {"in the gap": ["HSE06", "HISS", "TASK", "r²SCAN"]}, "in_HSE06": {"both_charges_can_be_the_lowest": true, "mass_weighted_distortion_angstrom_root_u": 5.7, "note": "The two charges differ in their bonds, so the distortion and any relaxation energy include that rebonding, which may have a barrier.", "from the edges of amorphous Si₃N₄, eV": {"over_valence": 0.71, "under_conduction": 3.74}, "from the edges of amorphous SiO₂, eV": {"over_valence": 3.12, "under_conduction": 4.35}, "at the fixed atoms of charge +1": {"vertical_level_eV": 1.8, "relaxation_energy_eV": 1.1}, "at the fixed atoms of charge 0": {"vertical_level_eV": -0.52, "relaxation_energy_eV": 1.23}, "eV in a cell of twice the area": 0.71}}, {"charges": "0/−1", "eV": {"HSE06": 3.33, "TASK": 2.88, "r²SCAN": 2.51}, "against amorphous Si₃N₄": {"in the gap": ["HSE06", "HISS", "TASK", "r²SCAN"]}, "in_HSE06": {"both_charges_can_be_the_lowest": false, "mass_weighted_distortion_angstrom_root_u": 4.6, "note": "The two charges differ in their bonds, so the distortion and any relaxation energy include that rebonding, which may have a barrier.", "from the edges of amorphous Si₃N₄, eV": {"over_valence": 3.33, "under_conduction": 1.11}, "from the edges of amorphous SiO₂, eV": {"over_valence": 5.74, "under_conduction": 1.73}, "at the fixed atoms of charge −1": {"vertical_level_eV": 1.73, "relaxation_energy_eV": 1.61}, "eV in a cell of twice the area": 3.31}}, {"charges": "0/−2", "eV": {"HSE06": 2.36, "TASK": 1.7, "r²SCAN": 1.66}, "against amorphous Si₃N₄": {"in the gap": ["HSE06", "HISS", "TASK", "r²SCAN"]}, "in_HSE06": {"both_charges_can_be_the_lowest": true, "mass_weighted_distortion_angstrom_root_u": 12.3, "note": "The two charges differ in their bonds, so the distortion and any relaxation energy include that rebonding, which may have a barrier.", "from the edges of amorphous Si₃N₄, eV": {"over_valence": 2.36, "under_conduction": 2.08}, "from the edges of amorphous SiO₂, eV": {"over_valence": 4.77, "under_conduction": 2.7}, "eV in a cell of twice the area": 2.4}}, {"charges": "−1/−2", "eV": {"HSE06": 1.39, "TASK": 0.52, "r²SCAN": 0.8}, "against amorphous Si₃N₄": {"in the gap": ["HSE06", "HISS", "TASK", "r²SCAN"]}, "in_HSE06": {"both_charges_can_be_the_lowest": false, "mass_weighted_distortion_angstrom_root_u": 11.1, "note": "The two charges differ in their bonds, so the distortion and any relaxation energy include that rebonding, which may have a barrier.", "from the edges of amorphous Si₃N₄, eV": {"over_valence": 1.39, "under_conduction": 3.05}, "from the edges of amorphous SiO₂, eV": {"over_valence": 3.8, "under_conduction": 3.67}, "at the fixed atoms of charge −1": {"vertical_level_eV": 5.15, "relaxation_energy_eV": 3.75}, "eV in a cell of twice the area": 1.5}}], "U = E(q+1) + E(q−1) − 2E(q), in eV, by q": {"+1": {"HSE06": 0.04, "TASK": 0.79, "r²SCAN": 0.46}, "0": {"HSE06": 2.63, "TASK": 2.48, "r²SCAN": 2.25}, "−1": {"HSE06": -1.94, "TASK": -2.35, "r²SCAN": -1.71}}, "charge_states": [{"charge": "+2", "formation_energy_eV": {"HSE06": 2.35, "r²SCAN": 3.88}, "in_HSE06": {"net_spin_moment_mu_B": 0, "atoms": [{"atom": "C265", "bonds_angstrom": {"N63": 1.283, "N39": 1.371, "N2": 1.374}, "bond_angles_degrees": [111.6, 123.0, 125.4], "iao_charge": 0.49}, {"atom": "N23", "bonds_angstrom": {"Si127": 1.753, "Si139": 1.761, "Si173": 1.789}, "bond_angles_degrees": [89.3, 115.6, 126.0], "iao_charge": -1.11, "iao_charge_in_the_clean_stack": -1.07}, {"atom": "Si188", "bonds_angstrom": {"N61": 1.659, "N62": 1.66, "N73": 1.679}, "bond_angles_degrees": [108.8, 118.1, 132.4], "iao_charge": 1.57, "iao_charge_in_the_clean_stack": 1.48}, {"atom": "N63", "bonds_angstrom": {"C265": 1.283, "Si129": 1.679, "Si136": 1.901}, "bond_angles_degrees": [98.1, 124.3, 127.5], "iao_charge": -0.76, "iao_charge_in_the_clean_stack": -1.19}, {"atom": "Si139", "bonds_angstrom": {"N19": 1.694, "N39": 1.714, "N62": 1.726, "N23": 1.761}, "bond_angles_degrees": [89.2, 102.4, 107.6, 109.1, 121.9, 125.7], "iao_charge": 1.52, "iao_charge_in_the_clean_stack": 1.51}], "new_bonds_angstrom": {"N2–C265": 1.37, "N23–Si139": 1.76, "N39–C265": 1.37, "N53–N80": 1.45, "N63–Si136": 1.9, "N63–C265": 1.28}, "broken_bonds_angstrom": {"N23–Si188": 3.07, "N63–Si139": 3.36}, "largest_move_of_a_host_atom_angstrom": {"within 5 Å": 1.73, "beyond": 0.71}, "localised_orbitals": [{"eV": 3.49, "spin": "both", "filling": 0.0, "share_on_the_near_atoms": 0.57, "largest_shares": {"C265": 0.22, "Si188": 0.15, "N2": 0.07, "N63": 0.06}}], "included_correction_for_periodic_images_eV": 0.32, "near_atoms_angstrom": {"C265": [0.15, -0.13, 0.21], "N63": [0.12, 0.34, -0.99], "N2": [-0.62, -1.19, 0.61], "N39": [1.04, 0.55, 1.0], "Si129": [-1.21, 0.46, -2.0], "N60": [-2.52, 0.02, -1.01], "Si136": [1.44, -0.01, -2.31], "Si131": [-2.22, -1.6, -0.42], "Si139": [0.76, 2.0, 1.86], "Si111": [0.09, -2.04, 1.98], "N16": [2.69, -0.58, -1.16], "N53": [-0.24, -0.64, -2.98], "Si173": [2.38, 0.11, 1.97], "N44": [1.59, -1.29, 2.61], "N35": [-2.71, 0.48, 1.88], "N62": [-0.62, 1.8, 2.88], "N13": [1.68, 1.72, -2.56], "N19": [0.43, 3.47, 1.08], "N23": [2.19, 1.66, 2.84], "Si188": [-0.4, 1.17, 4.4], "N61": [0.58, -0.03, 4.98], "Si127": [3.38, 2.95, 2.91], "N73": [-1.21, 2.14, 5.51]}}, "change of HSE06's formation energy in a cell of twice the area, eV": 0.31, "higher_forms_without_the_electronic_search": {"HSE06": [{"eV_higher": 0.26, "net_spin_moment_mu_B": 0, "new_bonds_angstrom": {"N2–C265": 1.35, "N39–C265": 1.37, "N53–N80": 1.49, "N63–C265": 1.37}}], "r²SCAN": [{"eV_higher": 0.19, "net_spin_moment_mu_B": 0, "new_bonds_angstrom": {"N2–C265": 1.35, "N39–C265": 1.38, "N53–N80": 1.52, "N63–C265": 1.37}}, {"eV_higher": 1.43, "net_spin_moment_mu_B": 0, "new_bonds_angstrom": {"N39–C265": 1.42, "N53–C265": 1.3, "N63–C265": 1.37, "N74–Si129": 1.96}, "broken_bonds_angstrom": {"N53–Si129": 2.81}}, {"eV_higher": 1.62, "net_spin_moment_mu_B": 0, "new_bonds_angstrom": {"N2–C265": 1.4, "N39–C265": 1.48, "N53–C265": 1.29, "N74–Si129": 1.94}, "broken_bonds_angstrom": {"N53–Si129": 3.04}}]}}, {"charge": "+1", "formation_energy_eV": {"HSE06": 3.02, "r²SCAN": 3.68}, "in_HSE06": {"net_spin_moment_mu_B": 1, "atoms": [{"atom": "C265", "bonds_angstrom": {"N63": 1.336, "N39": 1.357, "N53": 1.364}, "bond_angles_degrees": [108.9, 111.4, 139.0], "iao_charge": 0.43}, {"atom": "N2", "bonds_angstrom": {"Si111": 1.676, "Si131": 1.707}, "bond_angles_degrees": [166.1], "iao_charge": -0.8, "iao_charge_in_the_clean_stack": -1.08}], "new_bonds_angstrom": {"N39–C265": 1.36, "N53–C265": 1.36, "N63–C265": 1.34}, "largest_move_of_a_host_atom_angstrom": {"within 5 Å": 0.44, "beyond": 0.33}, "hirshfeld_spins": {"N2": 0.69}, "hyperfine_couplings_MHz": [{"atom": "N2", "isotope": "N-14", "isotropic": 26.9, "principal_values": [-11.6, -10.1, 102.3]}, {"atom": "Si111", "isotope": "Si-29", "isotropic": 38.7, "principal_values": [37.3, 38.8, 40.0]}, {"atom": "Si131", "isotope": "Si-29", "isotropic": 34.5, "principal_values": [33.1, 34.9, 35.4]}, {"atom": "N27", "isotope": "N-14", "isotropic": 13.2, "principal_values": [8.5, 8.7, 22.3]}], "localised_orbitals": [{"eV": 1.37, "spin": "down", "filling": 0.0, "share_on_the_near_atoms": 0.74, "largest_shares": {"N2": 0.65}}, {"eV": 4.26, "spin": "up", "filling": 0.0, "share_on_the_near_atoms": 0.78, "largest_shares": {"C265": 0.31, "N63": 0.1, "N53": 0.09, "N39": 0.08}}, {"eV": 4.28, "spin": "down", "filling": 0.0, "share_on_the_near_atoms": 0.79, "largest_shares": {"C265": 0.31, "N63": 0.1, "N53": 0.09, "N39": 0.08}}], "included_correction_for_periodic_images_eV": 0.11, "near_atoms_angstrom": {"C265": [0.41, 0.64, -0.24], "N53": [0.23, -0.14, -1.34], "N63": [-0.62, 1.47, -0.06], "N39": [1.4, 0.96, 0.63], "Si129": [-1.29, 0.83, -1.51], "N2": [-1.17, -1.7, 0.64], "Si139": [0.31, 2.18, 1.24], "Si111": [-0.13, -2.05, 1.91], "Si136": [1.72, 0.01, -2.24], "N60": [-2.66, -0.01, -1.03], "N44": [1.31, -1.07, 2.41], "Si131": [-2.45, -1.67, -0.49], "Si173": [2.29, 0.28, 1.96], "N16": [2.87, -0.54, -1.11], "N62": [-0.55, 1.82, 2.65], "N35": [-2.69, 0.42, 1.82], "N13": [1.71, 1.73, -2.46]}}, "change of HSE06's formation energy in a cell of twice the area, eV": 0.01, "higher_forms_without_the_electronic_search": {"r²SCAN": [{"eV_higher": 0.42, "net_spin_moment_mu_B": 1, "new_bonds_angstrom": {"N2–C265": 1.35, "N39–C265": 1.38, "N63–C265": 1.38}}, {"eV_higher": 0.46, "net_spin_moment_mu_B": 1, "new_bonds_angstrom": {"N2–C265": 1.34, "N39–C265": 1.43, "N53–C265": 1.38}}, {"eV_higher": 0.54, "net_spin_moment_mu_B": 1, "new_bonds_angstrom": {"N39–C265": 1.45, "N53–C265": 1.29, "N63–C265": 1.38, "N74–Si129": 1.97}, "broken_bonds_angstrom": {"N53–Si129": 2.77}}, {"eV_higher": 0.72, "net_spin_moment_mu_B": 1, "new_bonds_angstrom": {"N2–C265": 1.4, "N39–C265": 1.49, "N53–C265": 1.28, "N74–Si129": 1.93}, "broken_bonds_angstrom": {"N53–Si129": 3.0}}, {"eV_higher": 1.51, "net_spin_moment_mu_B": 1, "new_bonds_angstrom": {"N2–C265": 1.38, "N23–Si139": 1.78, "N39–C265": 1.37, "N53–N80": 1.47, "N63–Si136": 1.88, "N63–C265": 1.29}, "broken_bonds_angstrom": {"N23–Si188": 2.72, "N63–Si139": 3.36}}]}}, {"charge": "0", "formation_energy_eV": {"HSE06": 3.73, "r²SCAN": 3.93}, "in_HSE06": {"net_spin_moment_mu_B": 0, "atoms": [{"atom": "C265", "bonds_angstrom": {"N39": 1.497, "N2": 1.498, "N53": 1.501, "N63": 1.508}, "bond_angles_degrees": [95.4, 100.4, 102.9, 114.9, 118.8, 122.6], "iao_charge": 0.44}], "new_bonds_angstrom": {"N2–C265": 1.5, "N39–C265": 1.5, "N53–C265": 1.5, "N63–C265": 1.51}, "largest_move_of_a_host_atom_angstrom": {"within 5 Å": 0.27, "beyond": 0.29}, "included_correction_for_periodic_images_eV": 0.0, "near_atoms_angstrom": {"C265": [0.0, 0.0, 0.0], "N39": [1.19, 0.6, 0.68], "N2": [-0.7, -1.22, 0.53], "N53": [0.07, -0.26, -1.48], "N63": [-0.83, 1.26, 0.01], "Si129": [-1.29, 0.85, -1.55], "Si139": [0.25, 1.98, 1.08], "Si136": [1.6, 0.01, -2.18], "Si111": [-0.01, -2.01, 1.88], "Si131": [-2.22, -1.58, -0.48], "N60": [-2.7, -0.02, -1.11], "Si173": [2.26, 0.2, 1.96], "N16": [2.84, -0.58, -1.14], "N44": [1.46, -1.21, 2.5], "N62": [-0.53, 1.8, 2.61], "N35": [-2.74, 0.42, 1.82], "N13": [1.67, 1.74, -2.43]}}, "change of HSE06's formation energy in a cell of twice the area, eV": 0.0, "higher_forms_without_the_electronic_search": {"HSE06": [{"eV_higher": 0.11, "net_spin_moment_mu_B": 0, "new_bonds_angstrom": {"N39–C265": 1.36, "N53–C265": 1.36, "N63–C265": 1.34}}], "r²SCAN": [{"eV_higher": 0.22, "net_spin_moment_mu_B": 0, "new_bonds_angstrom": {"N2–C265": 1.35, "N39–C265": 1.44, "N53–C265": 1.38, "N63–Si103": 2.16}}, {"eV_higher": 0.49, "net_spin_moment_mu_B": 0, "new_bonds_angstrom": {"N2–C265": 1.4, "N39–C265": 1.48, "N53–C265": 1.28, "N63–Si156": 2.11, "N74–Si129": 1.96}, "broken_bonds_angstrom": {"N53–Si129": 3.01}}, {"eV_higher": 0.64, "net_spin_moment_mu_B": 0, "new_bonds_angstrom": {"N39–C265": 1.45, "N53–C265": 1.29, "N63–C265": 1.38, "N74–Si129": 1.99}, "broken_bonds_angstrom": {"N53–Si129": 2.75}}]}}, {"charge": "−1", "formation_energy_eV": {"HSE06": 7.06, "r²SCAN": 6.44}, "in_HSE06": {"net_spin_moment_mu_B": 1, "atoms": [{"atom": "C265", "bonds_angstrom": {"N53": 1.407, "N2": 1.44, "N39": 1.475}, "bond_angles_degrees": [110.9, 114.0, 127.3], "iao_charge": 0.22}], "new_bonds_angstrom": {"N2–C265": 1.44, "N39–C265": 1.48, "N53–C265": 1.41, "N63–Si103": 2.05}, "largest_move_of_a_host_atom_angstrom": {"within 5 Å": 0.54, "beyond": 0.2}, "hirshfeld_spins": {"C265": 0.49, "N2": 0.12}, "hyperfine_couplings_MHz": [{"atom": "C265", "isotope": "C-13", "isotropic": 253.9, "principal_values": [184.2, 186.5, 391.2]}, {"atom": "Si139", "isotope": "Si-29", "isotropic": -95.7, "principal_values": [-107.6, -90.0, -89.4]}, {"atom": "Si136", "isotope": "Si-29", "isotropic": -55.8, "principal_values": [-61.5, -53.4, -52.6]}, {"atom": "N39", "isotope": "N-14", "isotropic": 20.0, "principal_values": [17.9, 18.6, 23.6]}], "localised_orbitals": [{"eV": 2.22, "spin": "up", "filling": 1.0, "share_on_the_near_atoms": 0.9, "largest_shares": {"C265": 0.41, "N2": 0.17, "N39": 0.07, "N53": 0.06}}, {"eV": 4.87, "spin": "down", "filling": 0.0, "share_on_the_near_atoms": 0.58, "largest_shares": {"C265": 0.24, "N2": 0.07}}], "included_correction_for_periodic_images_eV": 0.12, "near_atoms_angstrom": {"C265": [0.34, -0.49, -0.03], "N53": [0.08, -0.21, -1.39], "N39": [1.12, 0.55, 0.66], "N2": [-0.7, -1.32, 0.53], "Si129": [-1.27, 0.96, -1.29], "N63": [-1.22, 1.8, 0.13], "Si139": [0.17, 1.95, 1.01], "Si136": [1.59, 0.03, -2.18], "Si131": [-2.23, -1.58, -0.48], "Si111": [-0.01, -2.07, 1.91], "N60": [-2.66, -0.02, -1.08], "Si173": [2.22, 0.22, 1.95], "N16": [2.85, -0.58, -1.18], "N44": [1.45, -1.21, 2.51], "N62": [-0.53, 1.73, 2.58], "N35": [-2.76, 0.32, 1.77], "N13": [1.66, 1.74, -2.44]}}, "change of HSE06's formation energy in a cell of twice the area, eV": -0.02, "higher_forms_without_the_electronic_search": {"HSE06": [{"eV_higher": 0.11, "net_spin_moment_mu_B": 1, "new_bonds_angstrom": {"N2–C265": 1.3, "N39–Si136": 1.74, "N53–C265": 1.37, "N63–Si103": 1.97, "Si111–C265": 1.86}, "broken_bonds_angstrom": {"N6–Si136": 3.2}}], "r²SCAN": [{"eV_higher": 0.06, "net_spin_moment_mu_B": 1, "new_bonds_angstrom": {"N2–C265": 1.45, "N39–C265": 1.49, "N53–C265": 1.41, "N63–Si103": 2.1}}, {"eV_higher": 0.1, "net_spin_moment_mu_B": 1, "new_bonds_angstrom": {"N2–C265": 1.42, "N39–Si90": 1.91, "N53–C265": 1.47, "N63–C265": 1.47}}, {"eV_higher": 0.34, "net_spin_moment_mu_B": 1, "new_bonds_angstrom": {"N2–C265": 1.32, "N53–C265": 1.4, "N63–Si103": 2.03, "Si111–C265": 1.95}}]}}, {"charge": "−2", "formation_energy_eV": {"HSE06": 8.45, "r²SCAN": 7.25}, "in_HSE06": {"net_spin_moment_mu_B": 0, "atoms": [{"atom": "C265", "bonds_angstrom": {"N2": 1.309, "N53": 1.365, "Si111": 1.86}, "bond_angles_degrees": [70.1, 125.0, 162.6], "iao_charge": 0.0}, {"atom": "N6", "bonds_angstrom": {"Si143": 1.618, "Si140": 1.635}, "bond_angles_degrees": [130.7], "iao_charge": -1.18, "iao_charge_in_the_clean_stack": -1.09}, {"atom": "Si136", "bonds_angstrom": {"N16": 1.693, "N53": 1.731, "N13": 1.732, "N39": 1.739}, "bond_angles_degrees": [100.0, 105.0, 111.9, 111.9, 112.1, 115.2], "iao_charge": 1.51, "iao_charge_in_the_clean_stack": 1.48}], "new_bonds_angstrom": {"N2–C265": 1.31, "N39–Si136": 1.74, "N53–C265": 1.37, "N63–Si103": 1.93, "Si111–C265": 1.86}, "broken_bonds_angstrom": {"N6–Si136": 3.23}, "largest_move_of_a_host_atom_angstrom": {"within 5 Å": 1.37, "beyond": 0.54}, "localised_orbitals": [{"eV": 5.39, "spin": "both", "filling": 0.0, "share_on_the_near_atoms": 0.72, "largest_shares": {"C265": 0.28, "N2": 0.18, "N53": 0.06, "Si111": 0.05}}], "included_correction_for_periodic_images_eV": 0.36, "near_atoms_angstrom": {"N53": [-0.03, -0.35, -1.06], "C265": [-0.15, -1.16, 0.03], "Si136": [1.49, 0.48, -0.99], "Si129": [-1.33, 0.89, -1.17], "N39": [1.56, 1.16, 0.61], "N63": [-1.16, 1.78, 0.21], "N2": [-1.26, -1.74, 0.41], "Si139": [0.24, 2.11, 1.04], "Si111": [0.07, -1.92, 1.72], "N60": [-2.8, 0.04, -1.07], "N44": [1.52, -0.99, 2.44], "N16": [2.85, -0.53, -0.93], "Si173": [2.34, 0.44, 1.97], "N62": [-0.44, 1.72, 2.58], "Si131": [-2.64, -1.62, -0.66], "N13": [1.63, 1.69, -2.21], "N35": [-2.72, 0.31, 1.76], "N6": [2.2, -0.64, -3.93], "Si140": [1.09, -1.52, -4.74], "Si143": [3.46, 0.23, -4.47]}}, "change of HSE06's formation energy in a cell of twice the area, eV": 0.08, "higher_forms_without_the_electronic_search": {"r²SCAN": [{"eV_higher": 0.43, "net_spin_moment_mu_B": 0, "new_bonds_angstrom": {"N2–C265": 1.25, "N39–Si136": 1.76, "N53–C265": 1.39, "N63–Si103": 1.94, "Si131–C265": 1.89}, "broken_bonds_angstrom": {"N2–Si131": 2.84, "N6–Si136": 3.19}}, {"eV_higher": 0.8, "net_spin_moment_mu_B": 0, "new_bonds_angstrom": {"N2–C265": 1.32, "N39–Si90": 1.98, "N53–C265": 1.41, "N63–Si103": 1.94, "Si111–C265": 1.95}}, {"eV_higher": 0.84, "net_spin_moment_mu_B": 0, "new_bonds_angstrom": {"N2–C265": 1.32, "N53–C265": 1.4, "N63–Si103": 1.94, "Si111–C265": 1.94}}]}}], "to_add_to_HSE06's_formation_energies_eV": {"with Si from amorphous Si₃N₄ that is in equilibrium with the element N": -2.1}, "charges_tried_and_not_held": {"HSE06": {"−3": "the charge or a change of bonds went elsewhere in the stack"}, "r²SCAN": {"+4": "a hole lay in the stack's own filled states, wholly or in part", "+3": "a hole lay in the stack's own filled states, wholly or in part", "−3": "the charge or a change of bonds went elsewhere in the stack"}}, "agreement_of_the_functionals": {"formation_energies_of_one_sign": "5 of 5"}, "run_times": ["r²SCAN relaxation in our DFT code (264 atoms): 37 s on 16 vCPUs (AMD EPYC).", "search of the defect's forms with the learned potential PET-MAD, 2 runs (264 atoms): 295 to 415 s each on 16 vCPUs (AMD EPYC).", "r²SCAN single point with a search for lower states in our DFT code (264 atoms): 89 s on 16 vCPUs (AMD EPYC).", "r²SCAN rough single points on the proposed forms in our DFT code, 4 runs (264 atoms): 49 to 131 s each on 16 vCPUs (AMD EPYC 9755, Intel Xeon 6975P-C).", "r²SCAN relaxation in our DFT code, 43 runs (264 atoms): 10 to 43 s each on one H100.", "relaxations with a learned potential, and not DFT, 9 runs (264 atoms): 9 to 24 s each on one shared H100.", "r²SCAN single point with a search for lower states in our DFT code, 5 runs (264 atoms): 11 to 13 s each on one H100.", "HSE06 relaxation in our DFT code (264 atoms): 22 s on one H200.", "HSE06 single point with a search for lower states in our DFT code (264 atoms): 29 s on one H200.", "HSE06 relaxation in our DFT code, 14 runs (264 to 528 atoms): 15 to 71 s each on one H100.", "HSE06 single point with a search for lower states in our DFT code, 11 runs (264 atoms): 29 to 96 s each on one H100.", "HISS single point with a search for lower states in our DFT code, 5 runs (264 atoms): 43 to 57 s each on one H100.", "HISS single point with a search for lower states in our DFT code (264 atoms): 62 s on one H200.", "TASK single point with a search for lower states in our DFT code, 5 runs (264 atoms): 11 to 22 s each on one H100.", "TASK single point with a search for lower states in our DFT code (264 atoms): 92 s on 16 vCPUs (AMD EPYC).", "HSE06 relaxation in our DFT code (528 atoms): 490 s on 60 vCPUs (Intel Xeon)."]}